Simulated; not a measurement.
{"step": "Ni(tmeda)Cl2* → Ni(tmeda)Cl* + Cl*", "covered_by": "CH3CH(CH2)CH3*, 5 in the cell, or 3.0 a nm²", "abbreviations": {"CH3CH(CH2)CH3": "isobutyl, C4H9", "tmeda": "tetramethylethylenediamine, C6H16N2"}, "face": "NiAl(110)", "about": "Part of a network of reactions for the thermal atomic layer deposition of NiAl on itself. The slab was cut from the crystal at rev-vdW-DF2's lattice (a = 2.881 Å), and is 6.2 Å thick, with its lowest 50% of atoms held and Al and Ni outermost. In rev-vdW-DF2 it had the lowest surface energy of 8 endings of 5 low-index faces that aren't polar, each in its smallest cell, at chemical potentials midway between those of the film's equilibria with its two neighbouring solids. In rev-vdW-DF2's tests of this slab with Cl, CO and an adatom, a finer k-mesh than the energies' moved an energy of adsorption by up to 0.02 eV (1.2%), a wider cell (where the site was the same) by 0.01 eV (1.1%), and more held layers by 0.04 eV (2.9%), where the percentages are of those energies' mean size.", "method": "Plane-wave PAW DFT in our DFT code. rev-vdW-DF2 made the structures and vibrations, from starts that learned potentials proposed, and r²SCAN+rVV10, optB88-vdW and RPBE are single points on those structures. optB88-vdW is close kin to rev-vdW-DF2, so their agreement shows little. RPBE has no dispersion, so it binds large fragments too weakly, to the slab and to each other. A star marks what is adsorbed. Energies are electronic, with no zero-point energy unless they say so. PET-MAD ran with D3 dispersion. The slab is Al56Ni56, with its lowest 56 atoms held, in a cell of 1.64 nm² by 25 Å, with a dipole correction. Its k-mesh is 2×2 shifted for structures and 3×3 for energies, which are extrapolated from a Gaussian smearing of 0.2 eV. Each energy had a search for lower electronic states. rev-vdW-DF2's also tested for a magnet, and the other methods have spin only where it found one. In a bond or a structure the slab's atoms are marked (s) and the layer's (l), and z is from the slab's highest atom under the layer alone. Atoms count as bonded within 1.22 times the sum of their covalent radii plus 0.1 Å, and hollows of different stacking aren't told apart. Wavenumbers are with the slab held still, so by the reduced mass the stretch of a bond to one of its atoms is too low, by up to about half where that atom is much the lighter. The layer is held still too, so the stretch of a heavy atom's bond to one of its light atoms can be several times too low. The layer's copies are spectators, and whatever the equation names is added to them. Every structure has that same count, which stay whole on the slab but are arranged anew, and its energy is taken against the layer alone, as its own search arranged it, which needn't be the lowest way. What is added can squeeze the spectators into the rest of a small cell, which can cost more than on a wide face at this coverage. Only a metal atom that is added, bare or in a complex, may bond to spectators, and not if one of its ligands is their like. Any other bond to one counts as another species, and so as another step. Whether such a layer would form, or last at a process's temperature, isn't tested here. Each reactant and product is at its lowest found, in a cell of its own with the whole layer. But Ni(tmeda)Cl2* was sought by landing the free molecule, so a lower form may lie behind a barrier. A path may pass through such a form, and the values still count from the given one.", "the_layer_alone_in_rev-vdW-DF2": {"copies_by_their_bonds": {"C to 1 Al": 3, "C to 1 Al and 1 Ni": 2}}, "search": "The learned potential PET-MAD began 18 scans and 40 guesses with the bonds half made, tried tops in 96 further arrangements of the spectators, and refined the lowest. Another search began from a low pose of Ni(tmeda)Cl2* that DFT had relaxed, and DFT also tried pulling that apart. DFT tried only the lowest few paths, and a lower one may exist. Moves between sites, of the spectators too, are taken to be faster than the step.", "known_errors": ["Against 15 barriers of small molecules on Ru, Rh, Ir and NiAl, derived from measurements (three are those of functionals that match molecular beams, one of them RPBE), the mean absolute error was 0.41 eV (46% of the mean size) in rev-vdW-DF2, 0.50 (55%) in r²SCAN+rVV10, 0.35 (39%) in optB88-vdW and 0.16 (18%) in RPBE. On average rev-vdW-DF2 put the 7 from the gas 0.56 eV (77%) too low, the 5 splittings on the surface 0.29 eV (31%) too low and the 3 recombinations 0.28 eV (22%) too high. In rev-vdW-DF2, 29 differences between them of over 0.2 eV (0.87 on average) were 58% off, and 86% had the right sign. So rev-vdW-DF2 missed our pass mark (0.2 eV and 25%, with differences under 50% off and 85% right in sign). RPBE met it. Trends between faces are barely tested. No measured case had a halogen, a precursor or a large ligand, or was on Mo or a silicide.", "In all 26 whole reactions that were checked against tabulated enthalpies (of metal halides, carbonyls and RuO₄), all four methods put the way from the gaseous precursor to the film too far uphill, by a mean 1.6 to 1.9 eV a molecule (47% to 57% of the mean size). Their spread doesn't show this error, and how it's shared among the steps is unknown.", "That check is of clean faces. Among spectators only two values were checked, water's binding among O on Ru and CO's barrier to burning among O on Rh (with 0.44 of a layer, against the measured 0.5), and the mean absolute error was 0.18 eV (20% of the mean size) in rev-vdW-DF2, 0.33 (37%) in r²SCAN+rVV10, 0.18 (21%) in optB88-vdW and 0.27 (30%) in RPBE. These are too few for a pass.", "A lower arrangement may exist. A fragment that is no step's reactant has seldom had such a start.", "Of 161 random states and tops on covered faces, a search twice as long from another seed found one lower by over 0.1 eV for 29 (18%), by 1.12 eV at most, and only a higher one for 25. It found one for 1 of the 2 that had none.", "In 14 random cases with no spin in the narrower cells, VASP's r²SCAN+rVV10 gave the saddles' heights over their two ends within 0.008 eV of this program's on average (1.0% of their mean size), and 0.04 eV at worst."], "outcome": "The top is a saddle that was converged on DFT's forces, with a negative curvature along its mode. DFT relaxations from its two sides gave the structures before and after it. Those could stop at 0.05 eV/Å, so either may be a shelf and no true minimum.", "top_above_the_reactants_eV": {"covered": {"rev-vdW-DF2": 0.44, "r²SCAN+rVV10": 0.04, "optB88-vdW": 0.58, "RPBE": 1.7, "range": "1.66 eV, 241% of their mean size (0.54 eV without RPBE)"}, "clean": {"r²SCAN+rVV10": 0.26, "optB88-vdW": 0.25, "RPBE": 0.37}}, "top_above_the_free_molecule_eV": {"covered": {"rev-vdW-DF2": -0.8, "r²SCAN+rVV10": -0.83, "optB88-vdW": -1.03, "RPBE": 2.5, "range": "3.53 eV, 274% of their mean size (0.23 eV without RPBE)", "signs": "differ, but only by RPBE's"}, "clean": {"r²SCAN+rVV10": -1.18, "optB88-vdW": -1.51, "RPBE": 0.29}}, "rise_of_the_top_from_the_clean_face_eV": {"r²SCAN+rVV10": 0.36, "optB88-vdW": 0.49, "RPBE": 2.21, "signs": "agree"}, "rates": {"about": "By transition-state theory, at kT/h over the highest in free energy of the top and the two sides, with no tunnelling, diffusion or count of equivalent paths. Where two fragments meet, a constant is per site, and is to be multiplied by both coverages. The adsorbate's atoms vibrate harmonically on a rigid slab, with imaginary modes and those under 50 cm⁻¹ raised to that, which understates the entropy of what is loosely bound. They leave out the layer's own vibrations and the entropy of its arrangements. The products apart have no energy here, so no rise to them is counted.", "°C": [200, 300, 400], "forward": {"rev-vdW-DF2_zero_point_change_to_the_top_eV": -0.01, "rev-vdW-DF2_prefactor_over_the_top_at_300_°C_per_s": "1.8e+12", "log10_rate_constant_per_s": {"rev-vdW-DF2": [7.7, 8.5, 9.1], "r²SCAN+rVV10": [11.9, 12.0, 12.0], "optB88-vdW": [6.2, 7.3, 8.0], "RPBE": [-5.8, -2.6, -0.4], "range": [17.7, 14.6, 12.4], "range_without_RPBE": [5.7, 4.7, 4.0]}}, "from_the_gas": {"about": "Of an ideal gas that is trapped at every collision, and then either leaves or takes this step, on 15 sites a nm². It assumes a free way to where the path begins, which may be a ready hole in the layer, so the real chance may be orders of magnitude lower.", "collisions_per_site_and_s_at_10_Pa": [5200.0, 4700.0, 4300.0], "log10_chance_per_collision_if_the_way_in_is_free": {"rev-vdW-DF2": [0.0, 0.0, 0.0], "r²SCAN+rVV10": [0.0, 0.0, 0.0], "optB88-vdW": [0.0, 0.0, 0.0], "RPBE": [-31.8, -26.9, -23.5], "range": [31.8, 26.9, 23.5], "range_without_RPBE": [0.0, 0.0, 0.0]}}}, "in_rev-vdW-DF2": {"apart": {"Ni(tmeda)Cl2*": "Cl to 1 Al and 1 Ni; Cl to 1 Al"}, "along_the_path": {"before": {"eV_against_the_top_on_the_structures_mesh": -0.14, "parting_Ni1–Cl27_Å": 2.25, "bonded": "Cl to 1 Al and 1 Ni (×2)"}, "top": {"eV_against_the_top_on_the_structures_mesh": 0.0, "parting_Ni1–Cl27_Å": 2.64, "bonded": "Ni to 1 Al; Cl to 1 Al; Cl to 1 Al and 2 Ni"}, "after": {"eV_against_the_top_on_the_structures_mesh": -0.04, "parting_Ni1–Cl27_Å": 3.23, "bonded": "Ni to 1 Al; Cl to 1 Al and 1 Ni; Cl to 1 Al and 2 Ni"}}, "at_the_top": {"bonds_to_the_slab_Å": {"Ni1–Al(s)": [2.68], "Cl26–Al(s)": [2.39], "Cl27–Ni(s)": [2.49, 2.57], "Cl27–Al(s)": [2.52]}, "own_bonds_Å": {"Ni1–N6": 2.26, "C2–N6": 1.47, "N6–C7": 1.47, "N6–C11": 1.48, "C11–C14": 1.51, "Ni1–N17": 2.08, "C14–N17": 1.48, "N17–C18": 1.48, "N17–C22": 1.47, "Ni1–Cl26": 2.27, "Ni1–Cl27": 2.64}, "bader_charge_e": -0.78, "bader_charges_e": {"Ni1": 0.45, "C2": 0.29, "N6": -0.94, "C7": 0.31, "C11": 0.31, "C14": 0.3, "N17": -0.93, "C18": 0.29, "C22": 0.28, "Cl26": -0.71, "Cl27": -0.69}, "work_function_eV": {"the_layer_alone": 4.23, "with_it": 3.27}, "moment_of_the_cell_μB": 0.98, "wavenumbers_cm-1": "29i 55 59 62 73 78 95 106 112 118 125 158 184 195 204 215 230 249 256 277 305 313 335 359 401 430 444 471 480 593 770 792 916 946 986 1003 1008 1036 1056 1078 1086 1113 1144 1165 1196 1219 1233 1263 1272 1338 1367 1380 1388 1404 1410 1416 1420 1427 1429 1434 1441 1444 1445 1449 1467 2878 2883 2884 2889 2903 2911 2959 2977 2988 2990 2999 3021 3028 3050 3060 3064", "to_the_nearest_spectators_Å": ["H4–H(l) 2.12", "Cl27–H(l) 2.54", "Cl26–H(l) 2.54"], "structure_Å": "Ni1 0.00 0.00 2.29; C2 2.50 1.31 3.20; H3 2.93 0.49 2.60; H4 3.26 1.68 3.91; H5 2.21 2.12 2.52; N6 1.32 0.83 3.93; C7 0.79 1.92 4.76; H8 0.57 2.79 4.13; H9 -0.14 1.61 5.25; H10 1.52 2.22 5.53; C11 1.70 -0.31 4.80; H12 2.74 -0.19 5.16; H13 1.05 -0.31 5.68; C14 1.56 -1.61 4.04; H15 1.73 -2.46 4.73; H16 2.28 -1.68 3.22; N17 0.21 -1.72 3.44; C18 -0.85 -1.61 4.48; H19 -1.82 -1.84 4.02; H20 -0.66 -2.33 5.30; H21 -0.90 -0.59 4.88; C22 0.11 -3.06 2.83; H23 -0.86 -3.19 2.35; H24 0.23 -3.84 3.61; H25 0.89 -3.16 2.06; Cl26 -0.60 2.16 1.90; Cl27 -2.35 -0.95 1.55; Al(s) 0.98 -0.60 -0.14; Al(s) -1.44 2.79 -0.24; Al(s) -1.36 -2.29 -0.34; Ni(s) -1.40 0.26 -0.50; Ni(s) -3.73 -1.25 -0.50; H(l) 4.67 3.05 4.69; H(l) -4.37 -2.44 1.92; H(l) -2.20 4.03 2.56"}}, "notes": ["Each method takes the free molecule at its own lowest spin, with 0 unpaired electrons in rev-vdW-DF2, but 2 in r²SCAN+rVV10 and 2 in RPBE. On the surface they all began from rev-vdW-DF2's spin, so one that favours another may bind it too weakly, by up to several tenths of an eV.", "In RPBE the reactant lies above the free molecule at this structure, so barriers and rates from that state mean little there."], "doubts": ["The barrier to getting through the layer from the gas has no estimate here, and may be what limits this step."], "run_times": ["a search for a fragment's layers with the learned potential PET-MAD (255 atoms): 14,221 s on 16 vCPUs (Intel Xeon).", "anneals by molecular dynamics, and relaxations with a learned potential, and not DFT (177 atoms): 69 s on one shared H100.", "relaxations with a learned potential, and not DFT (177 atoms): 2 s on one shared H100.", "rev-vdW-DF2 relaxation of a slab in our DFT code, 4 runs (177 atoms): 390 to 744 s each on 16 vCPUs (AMD EPYC, Intel Xeon).", "rev-vdW-DF2 single point on a slab in our DFT code, with a search for lower electronic states, 2 runs (177 atoms): 90 to 1,154 s each on 16 vCPUs (Intel Xeon).", "a search for a fragment's poses with the learned potential PET-MAD (139 atoms): 612 s on 16 vCPUs (AMD EPYC).", "a search for a step's saddles with the learned potential PET-MAD, 3 runs (139 to 204 atoms): 1,663 to 5,049 s each on 16 vCPUs (AMD EPYC, Intel Xeon).", "a search for a fragment's poses among spectators with the learned potential PET-MAD (204 atoms): 826 s on 16 vCPUs (AMD EPYC).", "rev-vdW-DF2 search for a saddle and its ends in our DFT code, with the learned potential PET-MAD choosing the steps, 3 runs (204 atoms): 2,558 to 16,876 s each on 16 vCPUs (AMD EPYC, Intel Xeon).", "r²SCAN+rVV10 single point on a slab in our DFT code, with a search for lower electronic states (177 atoms): 578 s on 16 vCPUs (Intel Xeon).", "optB88-vdW single point on a slab in our DFT code, with a search for lower electronic states (177 atoms): 169 s on 16 vCPUs (Intel Xeon).", "RPBE single point on a slab in our DFT code, with a search for lower electronic states (177 atoms): 93 s on 16 vCPUs (AMD EPYC).", "rev-vdW-DF2 single point on a slab in our DFT code, with a search for lower electronic states (204 atoms): 201 s on 32 vCPUs (AMD EPYC).", "r²SCAN+rVV10 single point on a slab in our DFT code, with a search for lower electronic states (204 atoms): 431 s on 32 vCPUs (AMD EPYC).", "optB88-vdW single point on a slab in our DFT code, with a search for lower electronic states (204 atoms): 264 s on 32 vCPUs (Intel Xeon).", "RPBE single point on a slab in our DFT code, with a search for lower electronic states (204 atoms): 170 s on 32 vCPUs (AMD EPYC).", "rev-vdW-DF2 force constants of an adsorbate by finite differences in our DFT code, 5 runs (204 atoms): 1,387 to 3,529 s each on 16 vCPUs (AMD EPYC, Intel Xeon)."]}